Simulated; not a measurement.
{"film": "WSi2", "face": "tetragonal WSi₂(112)", "precursor": "WO2Cl2", "co_reactants": ["Si3H8"], "about": "A calculated cycle of thermal atomic layer deposition (ALD), in growth on one face of the film itself, so it says nothing of nucleation on another material. Its values are calculated, and use a measurement only where they say so. The precursor and the process may never have been tried, and volatility wasn't calculated. * marks an adsorbed species, (g) a gas and (s) a solid. Formulas show which atoms are joined, and no multiple bonds.", "caveat": "In rev-vdW-DF2's tests of this slab with Cl, CO and an adatom, a finer k-mesh than the energies' moved an energy of adsorption by up to 0.005 eV (0.3%), a wider cell (where the site was the same) by 0.04 eV (2.4%), and more held layers by 0.09 eV (5.5%), where the percentages are of those energies' mean size. Its outer atoms shift off their symmetric places, in patterns that lie within 0.02 eV a cell of one another. The film is taken to be this form of the crystal, though it may grow in another, or be amorphous.", "series": ["Thermal ALD on tetragonal WSi₂(112) with Si3H8, in which the metal's precursor changes", "Thermal ALD on tetragonal WSi₂(112) from WO2Cl2, in which the co-reactant changes", "Thermal ALD from WO2Cl2 and Si3H8, in which the film or its face changes"], "conditions": "WO2Cl2 at 10 Pa for 2 s, then Si3H8 at 100 Pa for 10 s, each followed by 5 s in vacuum.", "method": {"slab": "The slab was cut from the crystal at rev-vdW-DF2's lattice (a = 3.226, c = 7.858 Å), and is 8.4 Å thick, with its lowest 57% of atoms held and Si outermost. In rev-vdW-DF2 it had the lowest surface energy of 19 endings of 9 low-index faces that aren't polar, each in its smallest cell, at chemical potentials midway between those of the film's equilibria with its two neighbouring solids.", "dft": "Plane-wave PAW DFT in our DFT code. Each adsorbed fragment and each step was calculated alone on a slab about 11 to 14 Å wide. Learned potentials proposed poses and paths, and rev-vdW-DF2 gave the structures and the adsorbates' harmonic vibrations. r²SCAN+rVV10, optB88-vdW and RPBE are single points on those. optB88-vdW is close kin to rev-vdW-DF2, so their agreement shows little. RPBE has no dispersion, and can leave a molecule unbound on those structures, which acts as a false barrier to its landing, so its kinetics means little for bulky precursors.", "network": "The steps were listed by rule: the loss of each ligand, the scissions of small fragments, chosen transfers of H and of ligands, and the ways to volatile products. A step outside that list may be faster. A metal complex or silane that any of our cycles doses is taken only in the pose in which it lands, even where a step makes it on the face. Some have a form that is lower by 0.2 to about 2 eV, so such a step can be far too slow.", "rates": "Harmonic transition-state theory, on the adsorbates' own modes less a saddle's lowest, with those under 50 cm⁻¹ raised to that, and ideal gases with their full entropy. There's no tunnelling, and equivalent paths count once. Diffusion and a molecule's landing in its adsorbed state are assumed to have no barrier. An atom joins or leaves a solid, with no barrier, as a bare adatom. On a flat face a lone one usually lies well above the solid, so the last ligand may leave more easily at a real step or island. A metal atom can also do so with one of the face's O, as at a kink, and in a further run with one halogen. Either can give etching, which may or may not be real. Where DFT's layers of a compound film's own elements, or of Al or Zn, gather into islands, atoms also pass straight between those and the solids, which can speed etching as well as growth, though a step's values are a lone adatom's. Other atoms first have to leave theirs.", "simulation": "Our own mean-field rate equations, with 15 sites a nm² and nothing fitted to measurements, ran from the clean face for up to 100 cycles. Residues can go on building up for thousands, so even a growth that isn't marked as still changing may later fall, or stop. By-products never return, one with a metal, Si or B but no C or H leaves no faster than its vapour pressure in that functional allows (where it isn't also a reactant, and the calculated solids and 100 Pa of O2 can make it up; RPBE's is often many powers of ten above the others', and can give false etching), and the face keeps its structure. In a cycle, residues stay on top and block the face, and a solid that their chemical potentials favour is only noted. The precursor was also run by itself, on the steps that all its cycles on this face share, and once more with its metal's carbides, nitrides, oxides and phosphides free to grow and one atomic layer of the film within reach. Any carbon of its own can also become graphite, with no barrier, in a third such run, and in no other. In those three its own O, and its N except on a nitride, are crowded as its other fragments are. No other solid has a surface of its own, so the model can miss the growth of an oxide that ends a real window. The cycles ended sooner only where they repeated exactly, or were very slow to integrate. Any others are marked as still changing if their deposit varied by over 5% plus 0.005 atoms a nm² in the last 30, unless they swing. A swing's mean can depend on the time steps. The metal and each calculated compound of the film's two elements can grow, with no barrier to nucleation or to mixing, though a bare metal atom reaches a compound only through its pure solid, and one atomic layer of the earlier film can react in each cycle, or in the whole of a reactant's run by itself. Many windows rest on that depth. Si or B that nothing takes up stays adsorbed, so its dose limits itself by assumption. Bare foreign adatoms that are under 1e-20 a site name no solid, unless the face also holds islands of them, or bare carbon chains.", "crowding": "A fragment's binding weakens as in DFT's layers of it, or of one with the same two or more atoms other than H, and steeply beyond the densest, which a small cell can make too sharp for a large ligand. Any other, and NH3, is raised by the layer's spreading pressure times its van der Waals footprint, and if it's volatile by at most its binding. Any attraction in DFT's layers is left out, unless single atoms gather into islands. A gas with a calculated vapour pressure counts as volatile above 1e-4 Pa, a sharp switch that can itself start or stop the growth. Only this cycle's own layers lend their curves, so another cycle on this face may crowd the same fragment differently. A molecule that may lie on top of the layer takes almost no room, so one that evaporates slowly can pile up past a layer. A metal complex's saddle is raised as its reactants are, and any other by the mean of its two sides. There are no hydrogen bonds between unlike species, so NH3 and H2O are hindered too much. In 5678 of our rev-vdW-DF2 calculations of a fragment or a saddle in a layer of another, made after this rule was chosen, the mean rise was 0.52 eV, and 0.80 eV by this rule, whose mean error was 0.50 eV (77% of the rises' mean size). 40% of those layers were of O, CO, Cl or F, and 75% on pure metals. A full layer can jam, since a step's products need their whole size in it, which can give a false lack of growth. Growth can be very sensitive to those sizes: making one residue 7% smaller cut one cycle's a hundredfold, and giving fragments that differ only in H their own sizes, in place of one, moved some onsets by over 200 K, in several functionals alike. The model also assumes that H crowds only H, that bare metal atoms crowd only each other, that a co-reactant's own O, N, halogen, Si, B, Al or Zn species crowd only each other (but for O beside a halide or oxide precursor), and that all the rest crowd each other. In DFT's layers those groups do crowd each other. The assumption stands in for a real layer's defects and for reactions on top of it, so the groups' amounts can add up to more than a real face holds. One further run has a single group."}, "checks_against_measurements": ["This model missed our pass mark against published processes (70% of each outcome right, and temperatures within 50 K, better than guessing their median and 75% in order). So did an earlier version, whose cases guided its changes. It ran at its own doses, on flat faces, and is fitted to no case, but wasn't built blind to any. Growth counted, self-limited or not, at any temperature that the paper tried, unless one foreign solid stayed favoured. The figures are rev-vdW-DF2's. Its new cases are too few for a pass. Of 6 processes that grew the metal, it grew it in 3, but all of those are just old cases with one more dose. In 6 that grew an oxide or a nitride, it grew no metal, but nothing else either. For 7 precursors, its temperatures of decomposition were a mean 219 K from the published ones (42% of the absolute temperature; +162 K with its sign), or 120 K (23%; +40 K) if their carbon can become graphite, against 85 K for guessing their median. Many of the published ones are only upper bounds, and one is disputed. On the old cases, which are no test of the changes, it grew the metal in 19 of the 24 that did (RPBE in 4, and rev-vdW-DF2 in 2 if every adsorbate crowds every other), and wrongly in 3 of the 11 that didn't. It was off by 78 K (16%; +58 K) in 18 lowest reported temperatures of growth, against 47 K for guessing, and by 267 K (50%; +255 K) in 8 of decomposition, or 126 K (24%; +37 K) with graphite, against 86 K. Temperatures outside 50 to 650 °C count as those ends, and without graphite 9 of the 15 precursors didn't decompose below 650 °C. Most of the processes that grew the metal burn the ligands of Ru, Rh or Ir, and none confirms the model's growth from a chloride, or of a silicide or an aluminide.", "Against the tabulated enthalpies of 26 whole reactions of 12 precursors (halides, carbonyls and RuO₄), for each molecule of precursor, the mean absolute error was 1.57 eV (47% of the mean size) in rev-vdW-DF2, 1.59 (47%) in r²SCAN+rVV10, 1.94 (57%) in optB88-vdW and 1.76 (52%) in RPBE. Every one was too far uphill in every method, so the methods' spread doesn't show this error. VASP repeated three of them in all but RPBE, and was a further 0.05 to 0.36 eV uphill (2% to 13% of the error). In rev-vdW-DF2, 93 differences between them of over 0.3 eV (5.1 on average) were 15% off, and 95% had the right sign. So rev-vdW-DF2 missed our pass mark (0.5 eV and 15%). For 3 that burn two precursors' ligands, the mean absolute error was 5.53 eV (8.9% of the mean size) in rev-vdW-DF2, 4.46 (7.1%) in r²SCAN+rVV10, 5.67 (9.1%) in optB88-vdW and 4.88 (7.8%) in RPBE. So rev-vdW-DF2 missed our pass mark (the same).", "Against 15 barriers of small molecules on Ru, Rh, Ir and NiAl, derived from measurements (three are those of functionals that match molecular beams, one of them RPBE), the mean absolute error was 0.41 eV (46% of the mean size) in rev-vdW-DF2, 0.50 (55%) in r²SCAN+rVV10, 0.35 (39%) in optB88-vdW and 0.16 (18%) in RPBE. On average rev-vdW-DF2 put the 7 from the gas 0.56 eV (77%) too low, the 5 splittings on the surface 0.29 eV (31%) too low and the 3 recombinations 0.28 eV (22%) too high. In rev-vdW-DF2, 29 differences between them of over 0.2 eV (0.87 on average) were 58% off, and 86% had the right sign. So rev-vdW-DF2 missed our pass mark (0.2 eV and 25%, with differences under 50% off and 85% right in sign). RPBE met it. Trends between faces are barely tested. No measured case had a halogen, a precursor or a large ligand, or was on Mo or a silicide.", "Against 9 binding energies of H, O and small molecules on Ru, Rh and Ir, derived from measurements, the mean absolute error was 0.33 eV (29% of the mean size) in rev-vdW-DF2, 0.49 (43%) in r²SCAN+rVV10, 0.33 (29%) in optB88-vdW and 0.29 (25%) in RPBE. In rev-vdW-DF2, all of them were too strong. RPBE's error is mostly that of NH₃ and two alkanes, which it binds too weakly or not at all. In rev-vdW-DF2, 7 differences between them of over 0.2 eV (0.61 on average) were 25% off, and 100% had the right sign. So rev-vdW-DF2 missed our pass mark (0.2 eV and 25%, with differences under 50% off and 85% right in sign). Trends between faces are barely tested. No measured case had a halogen, a precursor or a large ligand, or was on Mo or a compound."], "this_network": {"fragments": 51, "steps": {"with a saddle": 72, "with no saddle on their lowest proposed path": 5, "with an estimated top": 1, "dropped, since a fragment of theirs falls apart by itself": 2}, "layers": 9}, "how_steps_are_given": "Each functional's list is the reaction energy and the barrier (electronic, in eV), and log10 of the rate constant per second at 200, 300 and 400 °C. All are for the bare face, and count from reactants that lie apart, so crowding changes them. A rate is the constant times each reactant's coverage, and a landing's is for one site at its dose's pressure. The bonds and the prefactor are rev-vdW-DF2's, and the prefactor goes with the electronic barrier at 300 °C. The lists of fastest steps rank only scissions, chosen transfers and desorption, and not additions or most other reverse steps, which may be faster.", "cycle": {"simulation": "rev-vdW-DF2's at 575 °C", "outcome": "self-limited growth, with solid SiO2 favoured", "its last cycle's balance for each W atom, to two figures, without traces but with side reactions, which an endless supply of gas can make huge": "WO2Cl2(g) + 1.7 Si3H8(g) → WSi2(s) + SiCl2(g) + 2 SiO(g) + 6.7 H2(g)", "route": "One closed route along that cycle's net flows, for one unit of WSi2. Others run beside it, so its net reaction needn't be the balance.", "net": {"reaction": "WO2Cl2(g) + 5/3 Si3H8(g) → WSi2(s) + SiCl2(g) + 2 SiO(g) + 20/3 H2(g)", "electronic energy, and free energy at 200, 300 and 400 °C with each gas at 1 bar, in eV": {"rev-vdW-DF2": [1.58, -2.51, -3.28, -4.05], "r²SCAN+rVV10": [2.49, -1.6, -2.37, -3.14], "optB88-vdW": [2.1, -1.99, -2.76, -3.53], "RPBE": [2.36, -1.73, -2.5, -3.27]}, "by_other_methods": {"about": "Enthalpy at 298 K, partly from measurement. The gases and the solid's free atoms are in each method, in Gaussians, with rev-vdW-DF2's vibrations. The atoms condense by their elements' measured enthalpies of sublimation (CRC Handbook, 2000), and a compound forms from its elements in rev-vdW-DF2. It has no spin–orbit coupling, whose lowering of a heavy atom would put deposition further downhill. No rate or simulation uses it. Against the tabulated enthalpies of 12 reductions of gaseous halides and oxides by H₂, the mean absolute error was 0.46 eV (20% of the mean size) in ωB97M-V, 0.55 (23%) in ωB97M(2) and 0.35 (15%) in CCSD(T). So ωB97M-V missed our pass mark (0.5 eV and 15%). On the 26 reactions by which the slabs' methods were checked, the mean absolute error was 0.72 eV (21% of the mean size) in ωB97M-V, 0.85 (25%) in ωB97M(2) and 0.32 (9.4%) in CCSD(T). On the 3 that burn ligands, the mean absolute error was 1.68 eV (2.7% of the mean size) in ωB97M-V, 1.68 (2.7%) in ωB97M(2) and 0.32 (2.1%) in CCSD(T) (on the 1 that gave a value). No scored case had Rh or Ir.", "enthalpy_at_25_°C_eV": {"CCSD(T)": 0.96, "ωB97M(2)": 1.3}}}, "doses": [{"dose": "WO2Cl2", "sum": "WO2Cl2(g) + 3 Si* → WSi2(s) + SiCl2(g) + 2 O*", "steps": [{"step": "WO2Cl2(g) → WO2Cl2*", "rev-vdW-DF2": [-2.94, 0.0, 3.7, 3.6, 3.6], "r²SCAN+rVV10": [-3.32, 0.0, 3.7, 3.6, 3.6], "optB88-vdW": [-2.98, 0.0, 3.7, 3.6, 3.6], "RPBE": [-1.45, 0.0, 3.7, 3.6, 3.6]}, {"step": "WO2Cl2* → WO2Cl* + Cl*", "rev-vdW-DF2": [-0.85, 4.9, 6.3, 7.3], "r²SCAN+rVV10": [-1.03, 0.78, 4.6, 6.1, 7.1], "optB88-vdW": [-0.77, 0.74, 5.0, 6.4, 7.4], "RPBE": [-1.07, 0.47, 7.9, 8.8, 9.4], "bonds_at_the_saddle": "W–Cl 4.03 Å", "log10_prefactor": 13.0}, {"step": "WO2Cl* → WO2* + Cl*", "rev-vdW-DF2": [-0.09, 0.35, 8.5, 9.1, 9.6], "r²SCAN+rVV10": [-0.09, 0.41, 7.8, 8.6, 9.1], "optB88-vdW": [-0.08, 0.27, 9.3, 9.8, 10.1], "RPBE": [-0.17, 0.43, 7.6, 8.4, 9.0], "bonds_at_the_saddle": "W–Cl 2.66 Å", "log10_prefactor": 12.2}, {"step": "WO2* → WO* + O*", "rev-vdW-DF2": [0.23, 1.4, -1.3, 1.3, 3.2], "r²SCAN+rVV10": [0.24, 1.59, -3.3, -0.4, 1.7], "optB88-vdW": [0.2, 1.37, -1.0, 1.6, 3.3], "RPBE": [0.11, 1.36, -0.9, 1.6, 3.4], "bonds_at_the_saddle": "W–O 2.54 Å", "log10_prefactor": 13.6}, {"step": "WO* → W(s) + O*, as at a kink, with no saddle by assumption", "reaction_energy_eV": {"rev-vdW-DF2": -0.54, "r²SCAN+rVV10": -0.7, "optB88-vdW": -0.56, "RPBE": -0.1}}, {"step": "Cl* + Si* → SiCl*", "rev-vdW-DF2": [0.58, 0.9, 2.6, 4.3, 5.5], "r²SCAN+rVV10": [0.56, 0.95, 2.1, 3.9, 5.1], "optB88-vdW": [0.51, 0.86, 3.1, 4.7, 5.8], "RPBE": [0.59, 0.98, 1.8, 3.6, 4.9], "bonds_at_the_saddle": "Si–Cl 2.27 Å", "log10_prefactor": 12.2}, {"step": "SiCl* + Cl* → SiCl2*", "rev-vdW-DF2": [0.55, 6.5, 7.6, 8.3], "r²SCAN+rVV10": [0.29, 0.65, 5.5, 6.7, 7.5], "optB88-vdW": [0.25, 0.57, 6.3, 7.4, 8.1], "RPBE": [0.37, 0.7, 5.0, 6.3, 7.2], "bonds_at_the_saddle": "Cl–Si 2.30 Å", "log10_prefactor": 12.4}, {"step": "SiCl2* → SiCl2(g)", "rev-vdW-DF2": [2.21, 2.21, -5.4, -1.5, 1.2], "r²SCAN+rVV10": [2.61, 2.61, -9.7, -5.1, -1.8], "optB88-vdW": [2.17, 2.17, -5.0, -1.2, 1.4], "RPBE": [1.48, 1.48, 2.4, 4.9, 6.7], "log10_prefactor": 17.9}, {"step": "1/2 W(s) + Si* → 1/2 WSi2(s)", "times": "2", "reaction_energy_eV": {"rev-vdW-DF2": -0.52, "r²SCAN+rVV10": -0.62, "optB88-vdW": -0.48, "RPBE": -0.51}}]}, {"dose": "Si3H8", "sum": "5/3 Si3H8(g) + 2 O* → 2 SiO(g) + 20/3 H2(g) + 3 Si*", "steps": [{"step": "Si3H8(g) → Si3H8*", "times": "5/3", "rev-vdW-DF2": [-0.54, 0.0, 4.9, 4.9, 4.8], "r²SCAN+rVV10": [-0.52, 0.0, 4.9, 4.9, 4.8], "optB88-vdW": [-0.64, 0.0, 4.9, 4.9, 4.8], "RPBE": [0.28, 0.28, -2.0, -1.3, -0.7]}, {"step": "Si3H8* → SiH3SiHSiH3* + H*", "times": "5/3", "rev-vdW-DF2": [-1.32, 0.31, 9.5, 9.9, 10.3], "r²SCAN+rVV10": [-1.5, 0.32, 9.4, 9.9, 10.2], "optB88-vdW": [-1.3, 0.39, 8.6, 9.2, 9.6], "RPBE": [-1.31, 0.42, 8.3, 8.9, 9.4], "bonds_at_the_saddle": "Si–H 1.63 Å", "log10_prefactor": 12.7}, {"step": "SiH3SiHSiH3* → SiH3SiH* + SiH3*", "times": "5/3", "note": "Its lowest proposed path had no saddle. Any further barrier is the height of a pose on that path over the lowest one.", "rev-vdW-DF2": [-0.53, 8.1, 8.8, 9.2], "r²SCAN+rVV10": [-0.66, 0.4, 7.9, 8.6, 9.1], "optB88-vdW": [-0.45, 0.53, 6.5, 7.4, 8.1], "RPBE": [-0.46, 0.58, 6.0, 7.0, 7.8], "log10_prefactor": 12.1}, {"step": "SiH3SiH* → SiH3* + SiH*", "times": "5/3", "rev-vdW-DF2": [-0.3, 0.63, 6.2, 7.4, 8.1], "r²SCAN+rVV10": [-0.36, 0.73, 5.1, 6.4, 7.3], "optB88-vdW": [-0.3, 0.69, 5.6, 6.8, 7.7], "RPBE": [-0.33, 0.64, 6.1, 7.2, 8.0], "bonds_at_the_saddle": "Si–Si 2.60 Å", "log10_prefactor": 12.9}, {"step": "SiH3* → SiH2* + H*", "times": "10/3", "note": "Its lowest proposed path had no saddle. Any further barrier is the height of a pose on that path over the lowest one.", "rev-vdW-DF2": [-0.42, 9.0, 9.4, 9.7], "r²SCAN+rVV10": [-0.56, 0.19, 9.8, 10.0, 10.2], "optB88-vdW": [-0.34, 7.6, 8.3, 8.7], "RPBE": [0.48, 6.6, 7.5, 8.0], "log10_prefactor": 11.7}, {"step": "SiH2* → SiH* + H*", "times": "10/3", "rev-vdW-DF2": [-0.21, 0.56, 7.1, 8.1, 8.8], "r²SCAN+rVV10": [-0.27, 0.63, 6.3, 7.4, 8.2], "optB88-vdW": [-0.2, 0.6, 6.6, 7.7, 8.4], "RPBE": [-0.22, 0.63, 6.4, 7.5, 8.2], "bonds_at_the_saddle": "Si–H 2.01 Å", "log10_prefactor": 13.0}, {"step": "SiH* → Si* + H*", "times": "5", "rev-vdW-DF2": [-0.42, 0.31, 10.1, 10.7, 11.0], "r²SCAN+rVV10": [0.47, 8.4, 9.3, 9.8], "optB88-vdW": [-0.35, 0.35, 9.7, 10.3, 10.7], "RPBE": [-0.48, 0.28, 10.4, 10.9, 11.2], "bonds_at_the_saddle": "Si–H 2.09 Å", "log10_prefactor": 13.4}, {"step": "Si* + O* → SiO*", "times": "2", "rev-vdW-DF2": [-0.03, 0.36, 9.0, 9.6, 10.1], "r²SCAN+rVV10": [0.07, 0.41, 8.4, 9.2, 9.7], "optB88-vdW": [-0.04, 8.8, 9.5, 10.0], "RPBE": [-0.12, 0.35, 9.1, 9.7, 10.2], "bonds_at_the_saddle": "O–Si 2.49 Å", "log10_prefactor": 12.8}, {"step": "SiO* → SiO(g)", "times": "2", "rev-vdW-DF2": [2.45, 2.45, -9.0, -4.6, -1.5], "r²SCAN+rVV10": [2.81, 2.81, -12.9, -7.8, -4.3], "optB88-vdW": [2.32, 2.32, -7.6, -3.5, -0.6], "RPBE": [1.97, 1.97, -3.9, -0.4, 2.0], "log10_prefactor": 16.9}, {"step": "2 H* → H2*", "times": "20/3", "rev-vdW-DF2": [1.08, 1.73, -4.5, -1.4, 0.8], "r²SCAN+rVV10": [1.31, 1.92, -6.5, -3.0, -0.6], "optB88-vdW": [1.08, 1.8, -5.2, -2.0, 0.3], "RPBE": [1.06, 1.8, -5.1, -1.9, 0.3], "bonds_at_the_saddle": "H–H 0.95 Å", "log10_prefactor": 13.8}, {"step": "H2* → H2(g)", "times": "20/3", "rev-vdW-DF2": [0.06, 0.06, 11.3, 11.2, 11.2], "r²SCAN+rVV10": [0.06, 0.06, 11.4, 11.3, 11.2], "optB88-vdW": [0.08, 0.08, 11.1, 11.1, 11.1], "RPBE": [-0.02, 0.0, 12.2, 12.0, 11.8], "log10_prefactor": 11.8}]}]}, "competing_reactions": {"fastest_steps_of_each_reactant_and_ligand": {"WO2Cl2*": [{"step": "WO2Cl2* + Si* → WO2Cl* + SiCl*", "rev-vdW-DF2": [-0.27, 0.75, 4.9, 6.3, 7.3], "r²SCAN+rVV10": [-0.47, 0.77, 4.7, 6.1, 7.1], "optB88-vdW": [0.77, 4.8, 6.2, 7.2], "RPBE": [-0.48, 0.7, 5.4, 6.7, 7.6], "bonds_at_the_saddle": "W–Cl 2.54 Å, Cl–Si 2.62 Å", "log10_prefactor": 12.9}, {"step": "WO2Cl2* → WO2Cl* + Cl*", "values": "as above"}, {"step": "WO2Cl2* → WOCl2* + O*", "rev-vdW-DF2": [0.21, 1.09, 1.3, 3.3, 4.8], "r²SCAN+rVV10": [-0.05, 1.17, 0.5, 2.7, 4.2], "optB88-vdW": [0.29, 1.03, 2.0, 3.9, 5.2], "RPBE": [0.36, 1.17, 0.4, 2.6, 4.1], "bonds_at_the_saddle": "W–O 3.08 Å", "log10_prefactor": 12.9}, {"step": "WO2Cl2* → WO2Cl2(g)", "rev-vdW-DF2": [2.94, 2.94, -12.4, -7.1, -3.4], "r²SCAN+rVV10": [3.32, 3.32, -16.5, -10.5, -6.3], "optB88-vdW": [2.98, 2.98, -12.8, -7.4, -3.7], "RPBE": [1.45, 1.45, 3.5, 6.0, 7.7], "log10_prefactor": 18.8}], "Si3H8*": [{"step": "Si3H8* → Si3H8(g)", "rev-vdW-DF2": [0.54, 0.54, 11.2, 12.0, 12.6], "r²SCAN+rVV10": [0.52, 0.52, 11.4, 12.2, 12.7], "optB88-vdW": [0.64, 0.64, 10.2, 11.2, 11.8], "RPBE": [-0.28, 0.0, 13.0, 13.1, 13.1], "log10_prefactor": 16.8}, {"step": "Si3H8* → SiH3SiHSiH3* + H*", "values": "as above"}, {"step": "Si3H8* → SiH3SiH2SiH2* + H*", "rev-vdW-DF2": [-1.26, 9.6, 9.9, 10.2], "r²SCAN+rVV10": [-1.45, 0.27, 9.5, 9.8, 10.1], "optB88-vdW": [-1.23, 0.35, 8.6, 9.1, 9.5], "RPBE": [-1.23, 0.42, 7.9, 8.5, 8.9], "bonds_at_the_saddle": "Si–H 1.63 Å", "log10_prefactor": 12.2}]}, "the_precursor_alone": {"about": "One dose and purge of the precursor on the clean face at 400 °C, in rev-vdW-DF2's simulation.", "gases_given_off_less_taken_up_per_nm2": {"WO2Cl2(g)": -7.1, "SiCl2(g)": 7.1, "SiCl4(g)": 0.0069}, "left_on_each_nm2": {"O*": 14}, "one_of_its_routes": "1/2 WSi2(s) + WO2Cl2(g) → 3/2 W(s) + SiCl2(g) + 2 O*", "steps": [{"step": "WO2Cl2(g) → WO2Cl2*", "values": "as above"}, {"step": "WO2Cl2* → WO2Cl* + Cl*", "values": "as above"}, {"step": "WO2Cl* → WOCl* + O*", "rev-vdW-DF2": [0.05, 1.12, 1.0, 3.1, 4.5], "r²SCAN+rVV10": [-0.05, 1.34, -1.3, 1.2, 2.9], "optB88-vdW": [0.03, 1.1, 1.2, 3.3, 4.7], "RPBE": [0.09, 1.24, -0.3, 2.0, 3.6], "bonds_at_the_saddle": "W–O 2.33 Å", "log10_prefactor": 12.9}, {"step": "WOCl* → WO* + Cl*", "rev-vdW-DF2": [0.09, 0.54, 6.5, 7.5, 8.2], "r²SCAN+rVV10": [0.19, 0.59, 6.0, 7.1, 7.9], "optB88-vdW": [0.1, 0.56, 6.4, 7.4, 8.1], "RPBE": [-0.16, 0.54, 6.6, 7.6, 8.3], "bonds_at_the_saddle": "W–Cl 3.04 Å", "log10_prefactor": 12.3}, {"step": "WO* → W(s) + O*, as at a kink, with no saddle by assumption", "values": "as above"}, {"step": "1/2 WSi2(s) → 1/2 W(s) + Si*", "reaction_energy_eV": {"rev-vdW-DF2": 0.52, "r²SCAN+rVV10": 0.62, "optB88-vdW": 0.48, "RPBE": 0.51}}, {"step": "Cl* + Si* → SiCl*", "values": "as above"}, {"step": "SiCl* + Cl* → SiCl2*", "values": "as above"}, {"step": "SiCl2* → SiCl2(g)", "values": "as above"}]}, "by_thermodynamics": {"about": "Each reactant's most favourable overall reaction by itself or with the film, whatever its rate, among the calculated solids and this network's gases, by rev-vdW-DF2's free energy at 300 °C.", "WO2Cl2": {"reaction": "3/4 WSi2(s) + WO2Cl2(g) → SiO2(s) + 7/4 W(s) + 1/2 SiCl4(g)", "electronic energy, and free energy at 200, 300 and 400 °C with each gas at 1 bar, in eV": {"rev-vdW-DF2": [-3.83, -3.12, -2.98, -2.85], "r²SCAN+rVV10": [-4.46, -3.75, -3.62, -3.48], "optB88-vdW": [-4.1, -3.38, -3.25, -3.11], "RPBE": [-2.79, -2.08, -1.95, -1.81]}, "agreement": "The functionals agree on the sign at 300 °C, where they differ by up to 1.67 eV, or 57% of its mean size."}, "Si3H8": {"reaction": "Si3H8(g) → 3 Si(s) + 4 H2(g)", "electronic energy, and free energy at 200, 300 and 400 °C with each gas at 1 bar, in eV": {"rev-vdW-DF2": [-0.87, -2.29, -2.55, -2.82], "r²SCAN+rVV10": [-0.72, -2.15, -2.41, -2.68], "optB88-vdW": [-0.78, -2.2, -2.47, -2.74], "RPBE": [-0.21, -1.63, -1.89, -2.16]}, "agreement": "The functionals agree on the sign at 300 °C, where they differ by up to 0.66 eV, or 28% of its mean size."}}, "decomposition_in_the_gas": {"method": "Single points in Gaussian bases in our DFT code, on PBE0-D3(BJ) structures, for the single steps that a search with the learned potential OrbMol-v2 found likeliest. Saddles have transition-state theory's rates, and bonds that break without one a ceiling, from rejoining at every collision. The rates are for 10 Pa of the vapour in 100 Pa of N2, and are forward ones alone, so less is lost where the products rejoin. Surfaces, chains and routes of several steps aren't counted, and can be far faster. Against 5 measured rates of silanes' and aluminium alkyls' eliminations at high pressure, the rates were off by a mean factor of 18.1 in ωB97M-V, 19.8 in PBE0-D3(BJ) and 86.0 in r²SCAN-D4. As free-energy barriers, in ωB97M-V, 8 differences between them of over 0.2 eV (0.68 on average) were 29% off, and 100% had the right sign. So ωB97M-V missed our pass mark (tenfold, with differences under 50% off and 85% right in sign). No transition metal's rate was checked, nor the slowing at low pressure. These rates aren't in the simulation.", "WO2Cl2": {"fastest_at_400_°C": "WO2Cl2 → WO2Cl + Cl", "log10 of a ceiling on the calculated channels' forward rate per second at 200, 300 and 400 °C": {"ωB97M-V": [-31.6, -23.5, -17.9], "PBE0-D3(BJ)": [-32.3, -24.1, -18.4], "r²SCAN-D4": [-33.5, -25.1, -19.2], "ωB97M(2)": [-32.5, -24.3, -18.6], "CCSD(T)": [-31.6, -23.5, -17.9]}}, "Si3H8": {"fastest_at_400_°C": "Si3H8 → SiH3SiH + SiH4", "log10 of a ceiling on the calculated channels' forward rate per second at 200, 300 and 400 °C": {"ωB97M-V": [-6.4, -2.3, 0.6], "PBE0-D3(BJ)": [-8.8, -4.2, -1.2], "r²SCAN-D4": [-8.9, -4.2, -1.1], "ωB97M(2)": [-6.9, -2.7, 0.2], "CCSD(T)": [-7.0, -2.7, 0.2]}}}}, "simulated_growth": {"about": "Simulated every 25 °C. Growth is the metal's atoms a nm² in the last cycle, and counts from 0.15. It's unlimited, as in chemical vapour deposition, if it's over 30 or if a dose of the precursor by itself still deposits over a quarter as much after 200 to 1,900 s of it, on the shared steps, which lack any traps or routes that this cycle's add. That deposit may then still be changing, by tenfold or more. What one reactant deposits otherwise is named at about that share, and etching is a net loss of the metal. Such rates assume an endless supply of gas. Self-limited growth needn't be saturated, since the cycle may clear the residues that stop a reactant by itself. A window is where growth is self-limited, the metal's share of the deposit is within 9 at.% of the film's, the precursor doesn't go on depositing with its residues, and no foreign solid is named. One is named only if it's favoured at the end of every dose (in unlimited growth, of the precursor's), among the elements and the incomplete set of compounds, nearly all binary, that were calculated. The face also has to hold over one atom a nm² of each of its foreign elements, even if only in whole ligands, so a solid may be favoured within a window too. Of several, the one that gains most for each of its atoms is named, though another may be more stable. All four functionals put every checked deposition from a halide, a carbonyl or RuO4 too far uphill, by about half of its enthalpy's mean size, so a lack of growth, or etching, may be false even where they agree.", "doubt": "SiO leaves as fast as its vapour pressure in the model allows at 550 to 650 °C in rev-vdW-DF2; 550 to 650 °C in optB88-vdW; 425 °C in RPBE. That rate is an upper bound, and the pressure can be several powers of ten off, so any etching, onset or end of growth there is unsure. In rev-vdW-DF2 WO2Cl2's dose is over 10,000 times its vapour pressure at 50 °C, so it would probably just condense there. The model doesn't let it, so any growth there may be false. Near or below the simulated amounts of O*, DFT's layers rebuild the face or react, so their saturation is unsure, and a real face may go on reacting.", "rev-vdW-DF2": {"outcomes": {"50 to 550 °C": "no growth of WSi2, with solid SiO2 favoured", "575 to 650 °C": "self-limited growth, with solid SiO2 favoured"}, "°C": [100, 150, 200, 250, 300, 350, 400], "W in a cycle": [0.016, 0, 0, 0, 0, 0, 0], "Si in a cycle": [0, 0.011, 0.0078, 0, 0, 0, 0], "W from the precursor alone": [0, 0, 0, 0, 0, 0, 0], "still_changing_in_the_last_cycle": "75 to 100, 200 and 375 to 400 °C", "earlier_cycles_that_did_grow_where_the_last_doesn't,_if_ten_or_more": {"225 °C": 13}, "at_400_°C_where_the_cycles_give_no_growth": {"left_on_each_nm2": {"O*": 16, "SiO*": 4.6, "Si*": 2.9}, "most_limiting_step": "The face is still slowly filling with O, of which the doses remove less than they bring."}}, "r²SCAN+rVV10": {"outcomes": {"50 to 650 °C": "no growth of WSi2, with solid SiO2 favoured"}, "°C": [100, 150, 200, 250, 300, 350, 400], "W in a cycle": [0, 0, 0, 0.01, 0, 0, 0], "Si in a cycle": [0, 0.0083, 0, 0.021, 0, 0, 0], "W from the precursor alone": [0, 0, 0.022, 0, 0, 0, 0], "still_changing_in_the_last_cycle": "150, 200 and 275 °C", "earlier_cycles_that_did_grow_where_the_last_doesn't,_if_ten_or_more": {"325 °C": 11}, "at_400_°C_where_the_cycles_give_no_growth": {"left_on_each_nm2": {"O*": 16, "SiO*": 5.4, "Si*": 1.1}, "most_limiting_step": "The face is still slowly filling with O, of which the doses remove less than they bring."}}, "optB88-vdW": {"outcomes": {"50 to 550 °C": "no growth of WSi2, with solid SiO2 favoured", "575 to 650 °C": "self-limited growth, with solid SiO2 favoured"}, "°C": [100, 150, 200, 250, 300, 350, 400], "W in a cycle": [0, 0, 0, 0, 0, 0, 0], "Si in a cycle": [0, 0, 0.0051, 0, 0, 0, 0], "W from the precursor alone": [0, 0.016, 0, 0, 0, 0, 0], "still_changing_in_the_last_cycle": "175 to 200 °C", "at_400_°C_where_the_cycles_give_no_growth": {"left_on_each_nm2": {"O*": 16, "Si*": 5.2, "SiO*": 3.7}, "most_limiting_step": "The face is still slowly filling with O, of which the doses remove less than they bring."}}, "RPBE": {"outcomes": {"50 to 400 °C": "no growth of WSi2, with solid SiO2 favoured", "425 to 575 °C": "no growth of WSi2", "600 to 650 °C": "self-limited growth, off the film's composition"}, "°C": [100, 150, 200, 250, 300, 350, 400], "W in a cycle": [0.0072, 0.0052, 0, 0, 0, 0, 0.021], "Si in a cycle": [0, -0.012, 0, 0, 0, 0, -0.042], "W from the precursor alone": [0, 0.011, 0, 0, 0, 0, 0], "still_changing_in_the_last_cycle": "125 to 150 °C", "earlier_cycles_that_did_grow_where_the_last_doesn't,_if_ten_or_more": {"175 °C": 12}, "at_400_°C_where_the_cycles_give_no_growth": {"left_on_each_nm2": {"O*": 12, "H*": 0.098}, "most_limiting_step": "None was found within a few cycles, but making Si3H8* → SiH3SiHSiH3* + H* ten times faster both ways helps later. Over the last 20 of 200 more cycles the mean growth is 0.022 with that haste, and 0.0079 without. No other step was followed so long."}}, "rev-vdW-DF2, if every adsorbate crowds every other": {"50 to 525 °C": "no growth of WSi2, with solid SiO2 favoured", "550 to 600 °C": "no growth of WSi2", "625 to 650 °C": "self-limited growth, with solid SiO2 favoured"}, "rev-vdW-DF2, if a metal atom can join or leave the film with one halogen, as at a kink": {"50 to 550 °C": "no growth of WSi2, with solid SiO2 favoured", "575 to 650 °C": "self-limited growth, with solid SiO2 favoured"}}, "one_simulated_cycle": {"about": "Cycle 63 of rev-vdW-DF2's simulation at 575 °C, on each nm². Only the largest amounts are given.", "doses": [{"dose": "WO2Cl2", "gases_given_off_less_taken_up": {"WO2Cl2(g)": -0.24, "SiCl2(g)": 0.24, "SiO(g)": 0.15}, "left_after_its_purge": {"O*": 14, "SiO*": 4.7, "Si*": 2.6}, "change_in_solids": {"WSi2(s)": 0.24}}, {"dose": "Si3H8", "gases_given_off_less_taken_up": {"H2(g)": 1.6, "Si3H8(g)": -0.4, "SiO(g)": 0.32}, "left_after_its_purge": {"O*": 14, "SiO*": 4.1, "Si*": 4.0}, "change_in_solids": {}}]}, "simulated_window_up_to_400_°C": {"rev-vdW-DF2": "none", "r²SCAN+rVV10": "none", "optB88-vdW": "none", "RPBE": "none", "agreement": "No functional has one.", "rev-vdW-DF2, if every adsorbate crowds every other": "none", "rev-vdW-DF2, if a metal atom can join or leave the film with one halogen, as at a kink": "none"}}